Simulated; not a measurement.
{"formula": "C3H10N10O", "space_group": "P-1", "property": "refractive index and optical absorption", "method": {"name": "r²SCAN+rVV10 by independent particles, moved to HSE06's gap, without excitons, local fields, phonons or spin–orbit coupling", "program": "dft", "known_error": "In our tests on three crystals of molecules or rare-gas atoms the refractive index was 6 to 9% too high, partly because their relaxed cells are denser than the measured ones."}, "notes": ["Local fields, which are strong in a molecule or a molecular ion, would lower the index most along its bonds, and can halve the birefringence, though they hardly changed a carbonate's.", "The onsets rest on HSE06's gap, which is too narrow in such crystals, and leave out excitons, which lower a real edge and so take back much of that error, or reverse it. In our two tests, that gap lay 0.3 and 0.4 eV above the measured edge of absorption.", "Coordinates of k are in the reciprocal axes of the conventional cell.", "The remaining notes are on the crystal's structure and ground state.", "In a crystal of molecules, the gap in r²SCAN+rVV10 was typically 35 to 45% narrower than by G₀W₀ in our tests."], "values": {"refractive_index_at_long_wavelengths": 1.72, "electronic_permittivity": 2.94, "refractive_index_at_589_nm": 1.75, "refractive_index_at_589_nm_by_polarisation": {"at 24° from a": 1.49, "at 4° from b": 1.74, "at 26° from c": 1.98}, "birefringence_at_long_wavelengths": 0.447, "birefringence_at_589_nm": 0.498, "abbe_number": 29, "onset_of_direct_absorption_at_1_per_μm_eV": 4.73, "onset_above_band_gap_eV": 0.72, "onset_of_direct_absorption_at_10_per_μm_eV": 4.79, "direct_absorption_at_589_nm_per_μm": 0, "efficiency_of_an_ideal_solar_cell_0.5_μm_thick_by_direct_absorption_percent": 0.0}, "structure": {"cell": {"a": 3.582, "b": 7.811, "c": 14.73, "alpha": 84.5, "beta": 85.32, "gamma": 83.42}, "sites": [["C", "2i", 0.0748, 0.318, 0.3223], ["C", "2i", 0.3364, 0.744, 0.4568], ["C", "2i", 0.3844, 0.1473, 0.8445], ["H", "2i", 0.1988, 0.6687, 0.0211], ["H", "2i", 0.201, 0.2828, 0.0244], ["H", "2i", 0.1159, 0.732, 0.4119], ["H", "2i", 0.1819, 0.9615, 0.9345], ["H", "2i", 0.2582, 0.919, 0.2628], ["H", "2i", 0.331, 0.6977, 0.2478], ["H", "2i", 0.3333, 0.3981, 0.8753], ["H", "2i", 0.4546, 0.3685, 0.5465], ["H", "2i", 0.4636, 0.8634, 0.438], ["H", "2i", 0.4727, 0.8858, 0.8414], ["O", "2i", 0.4557, 0.4186, 0.11], ["N", "2i", 0.0127, 0.1488, 0.3245], ["N", "2i", 0.0403, 0.2474, 0.9765], ["N", "2i", 0.0406, 0.6162, 0.5985], ["N", "2i", 0.1455, 0.891, 0.5938], ["N", "2i", 0.1733, 0.7506, 0.5497], ["N", "2i", 0.2244, 0.4214, 0.2501], ["N", "2i", 0.2268, 0.2804, 0.8897], ["N", "2i", 0.3231, 0.3337, 0.1812], ["N", "2i", 0.3336, 0.9865, 0.8745], ["N", "2i", 0.4189, 0.8178, 0.2355]], "relaxed_in": "r²SCAN+rVV10", "starting_structure": "a measured one from the Crystallography Open Database"}, "ground_state": {"method": "r²SCAN+rVV10", "program": "dft", "energy_above_hull_meV_per_atom": 278, "magnetic_order": "none"}, "notes_on_the_results": {"notes": ["Every transition is moved up by 1.36 eV, which makes the least direct gap 4.02 eV, as in HSE06. That is also its band gap.", "The transition across r²SCAN+rVV10's least direct gap, at the zone-boundary point k = (0.5, 0.5, 0.5), is weak: its Kane energy 2|p|²/m is 0.03 eV, as a mean over polarisations. No transition at that point up to 3.0 eV higher has a mean Kane energy of 1 eV.", "Direct absorption that is under 1 per μm, but can still matter in a thick piece, begins at the least direct gap of 4.02 eV.", "Some polarisation reaches 1 per μm at 4.06 eV, and each has done so by 4.94 eV. But they don't all reach it at once until 5.51 eV.", "Up to 11 eV, the mean ε₂, smoothed by 0.1 eV, has 5 peaks, of which the lowest in energy and the most prominent are 3.4 at 5.2 eV, 3.5 at 7.8 eV, 4.4 at 8.2 eV and 2.1 at 10.5 eV.", "The remaining notes are on the crystal's structure and ground state.", "Its volume ends 8% smaller than in the measured structure from which it began. The calculation leaves out thermal and zero-point expansion."]}, "run_times": {"this_property": ["HSE06 single point with band energies (48 atoms, 24 k-points, bands at 4 k-points): 34 s on 16 vCPUs (AMD EPYC).", "r²SCAN+rVV10 single point with independent-particle optics (48 atoms, 42 k-points, 184 bands, k·p interpolation between the k-points): 29 s on 16 vCPUs (AMD EPYC).", "r²SCAN+rVV10 single point with independent-particle optics (48 atoms, 42 k-points, 1 k-point for the optics, 65 empty bands): 29 s on 16 vCPUs (AMD EPYC).", "Together these used 25 vCPU-minutes."]}}